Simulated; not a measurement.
{"formula": "ReB4", "space_group": "P6_3/mmc", "property": "relaxed structure and ground state", "method": {"name": "vdW-DF3-opt2", "program": "VASP 6.6.1", "in_general": "The crystal is relaxed with density functional theory in VASP, a plane-wave PAW code, using vdW-DF3-opt2, a nonlocal van der Waals functional, with spin. DFT starts from a learned potential's guess (PET-MAD or PET-OMat) where that lies near the starting structure, and from the starting structure too where the guess goes far. A few collinear magnetic orders are tried wherever a moment survives, and the relaxation keeps the starting symmetry unless such an order lowers it. All this is at 0 K, for perfectly ordered crystals, without zero-point energy, spin–orbit coupling or a Hubbard U. VASP gives the energies, forces and stresses, and our own optimiser moves the atoms and the cell, with the stress corrected for the finite cutoff."}, "values": {"volume_Å3_per_atom": 8.02, "density_g_per_cm3": 9.5, "formation_energy_eV_per_atom": -0.186, "band_gap_eV": 0.0, "magnetic_order": "none"}, "structure": {"cell": {"a": 2.926, "c": 10.819}, "sites": [["Re", "2c", "1/3", "2/3", 0.25], ["B", "4f", "1/3", "2/3", 0.042], ["B", "4f", "1/3", "2/3", 0.6152]], "relaxed_in": "vdW-DF3-opt2", "starting_structure": "a guess, made by putting its elements into the structure of WB4 from the Open Quantum Materials Database", "before_relaxation": {"space_group": "P6_3/mmc", "cell": {"a": 2.951, "c": 10.999}, "sites": [["Re", "2c", "1/3", "2/3", 0.25], ["B", "4f", "1/3", "2/3", 0.0454], ["B", "4f", "1/3", "2/3", 0.6109]]}}, "notes_on_the_results": {"notes": ["Relaxed ReB₄: space group P6_3/mmc, 10 atoms in the primitive cell, 8.02 Å³ per atom, 9.50 g/cm³", "Neighbours: Re has 8 B (6 at 2.23 and 2 at 2.25 Å) and 6 Re at 2.93 Å. B1 has 7 B (1 at 1.70, 3 at 1.87 and 3 at 1.92 Å) and 1 Re at 2.25 Å. B2 has 4 B (1 at 1.70 and 3 at 1.87 Å) and 3 Re at 2.23 Å.", "Formation energy: −0.186 eV per atom, from hcp Re (space group P6_3/mmc) and α-rhombohedral B (space group R-3m).", "Magnetism: no moments survive from a start with parallel spins.", "Band gap (vdW-DF3-opt2): none, so it is a metal. The density of states at the Fermi level, averaged over about 0.1 eV, is 0.20 per eV per atom."]}, "run_times": {"this_calculation": ["The learned potential PET-MAD, first guess at the structure, which DFT may not use (10 atoms): 10 s on 4 vCPUs (AMD EPYC).", "VASP, vdW-DF3-opt2 single point, 2 runs (10 atoms): 29 s (72 k-points, spin-polarised, light settings) and 50 s (784 k-points) on 16 vCPUs.", "The learned potential PET-OMat, finite-difference Hessian to precondition DFT's relaxation, 2 runs (10 atoms): 7 to 8 s each on 4 vCPUs (AMD EPYC).", "VASP, vdW-DF3-opt2 relaxation, 2 runs (10 atoms, 4 steps): 1.9 min (300 k-points) and 3.0 min (784 k-points) on 16 vCPUs (Intel Xeon).", "VASP, vdW-DF3-opt2 single point with band energies (10 atoms, 676 k-points, bands at 125 k-points): 72 s on 16 vCPUs (Intel Xeon).", "Together these used 2.0 vCPU-hours."]}}